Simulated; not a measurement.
{"subject": "A step of wet etching: the Si–Ge bond of Si(OH)₃–GeH₃, attacked in water by F⁻, with 3 further water molecules", "context": "The cluster is a free molecule that stands for one site of SiGe, with no lattice to hold it. The etchant is met in ammonium fluoride and buffered HF. Clusters and etchants are crossed systematically, so this needn't be a workable etch, and one step's rate isn't a film's etch rate.", "cluster_smiles": "O[Si:1](O)(O)[GeH3:2]", "etchant_smiles": "[F-:3]", "numbered_atoms": "1 is the centre, 2 leaves it, and 3 or an atom like it attacks. Protons on N, O, S and halogens are free to move, so the names are of the starting forms.", "total_charge": -1, "method": {"search": "A learned potential (OrbMol-v2), with a correction for the solvent that we fitted to DFT, searched at random for the complexes, intermediates and saddles, with protons passing directly or by way of the other molecules. It kept only paths on which the named etchant breaks the named bond, though a water may bind the centre too, and which leave the cluster's other bonds whole. So an attack by another of the molecules, on another bond or on a capping group may be faster. Most of that search ran on a quicker network that we taught to copy the potential, which then refined the lowest. All structures are closed shells, so no path by way of radicals, or of the solid's own electrons and holes, was searched.", "structures_and_vibrations": "B3LYP-D4 in PySCF, in a C-PCM continuum of water with SMD's radii (but at least 2 Å for metals), then converged the lowest candidates, followed each saddle downhill to both its ends by relaxations in short steps, and gave the vibrations, by differences of its forces. Its basis is def2-SVP on H to F, and def2-TZVP on heavier atoms without the main groups' f functions, with diffuse functions on N, chalcogens and halogens. Every structure, vibration and energy here is from DFT or beyond. ", "energies": "Final energies are single points by PySCF, in the def2-TZVPD basis with density fitting, in SMD's continuum of water at 25 °C, with SMD18's radii for Br and I and at least 2 Å for each metal. Elements past Kr have def2's scalar-relativistic core potentials, and there is no other relativity, no spin–orbit coupling and no counterpoise correction. The second continuum is C-PCM, with 1.2 times the van der Waals radii (1.32 Å for H, and at least 2.4 Å for metals) and no surface tensions. The values in a vacuum are on the same structures. There most ions with two or more negative charges don't bind their last electrons, which only the basis holds in. CCSD(T) is a composite estimate of its basis limit in a vacuum, with ωB97M-V's solvation energy added: Hartree–Fock in quadruple zeta, MP2's correlation extrapolated from triple and quadruple zeta (both by PySCF), and Psi4's DLPNO-CCSD(T) less its local MP2 in triple zeta, with its normal cut-offs, but for a tight one on pairs and looser ones on triples. The bases are jun-cc-pV(n+d)Z for H, B to F and Al to Cl, cc-pwCVnZ for the d block, and aug-cc-pwCVnZ less its highest diffuse shell for the heavier p block, with core potentials from Cu on. The d block's outer cores and the heavier p block's d shells are correlated, and other cores are frozen. On 14 small reactions of ours, the local approximation was 0.014 eV (0.6% of their mean size) from canonical CCSD(T) on average, and at most 0.04 eV (3%), and bound every complex a little too weakly.", "charges_and_bond_orders": "Charges, Wiberg's bond orders (both in intrinsic atomic orbitals) and frontier levels are ωB97M-V's in SMD. Atoms are numbered by their lines in that point's own structure, and angles are in degrees.", "free_energies": "A free energy adds to each method's energy the zero-point and thermal terms of a rigid rotor and harmonic oscillator, with Grimme's free-rotor entropy for soft modes, at 1 mol/L. Each state is the lowest arrangement that was found for it, with no symmetry number or entropy of conformers, so values are for one bond. Changes of conformer and of hydrogen bonds, the moves of protons away from an intermediate's centre or within the reactants' and products' complexes, and a metal's uptake of water are all taken to be fast.", "barriers_and_rates": "The barrier is the largest rise in free energy along the path, from the separate reactants, their complex, or any intermediate that is reached before that rise's top. B3LYP-D4, with estimated thermal terms, judges which minima off the path are so reached. But where such a minimum seemed deep enough to raise the barrier, and its way in lay within about 30 kJ/mol of that top, ωB97M-V at 25 °C settles it for all methods. Every method's barrier is along the path that is lowest by ωB97M-V, which needn't be its own lowest. Rates are Eyring's, with no tunnelling or recrossing. The continuum is that of pure water at 25 °C at every temperature, which is a rough stand-in for a hot or concentrated bath, and its own entropy is counted in the energy. Bringing molecules together costs a gas's entropy here, so a barrier from the separate reactants probably grows too fast with temperature, by roughly 15 kJ/mol in 100 K, and these rates give no reliable activation energy."}, "known_errors": "These calculations missed their check against measurements, in every method. On 31 measured rates of molecules in water, ωB97M-V's barriers are 13 kJ/mol (17%) off on average, which is over a hundredfold in rate. It orders 49 of 53 clearly different pairs of molecules' rates rightly, but its differences are about as far off as the measured ones are large. Against 19 etch rates of Si, Ge and their compounds, each taken as one site's barrier, it's 27 kJ/mol (30%) off, and orders only 16 of 21 clear pairs rightly, so it doesn't predict selectivities. Its 22 activation energies are 30 kJ/mol (51%) too low on average. No molecule tested an oxidation, fluoride's attack on Si, or any bond of Si or Ge but Si–O, and nothing tested HfO₂, ZrO₂, a low-k film or any III–V compound but AlN. For bonds of Ge, ωB97M-V rightly makes SiGe slower than Si in TMAH, but with a barrier 40 kJ/mol (46%) too high. That of Ge in H₂O₂ is 57 (83%) too high, which wrongly makes it slower than Si there, though it really etches far faster. In our own tests, three new searches in place of the one, with an earlier and less thorough way of following them up, moved 102 barriers by 4 kJ/mol (6%) on average, 13 of them by over 10, and by at most 26. Converging and vibrating the structures again in a triple-zeta basis on every atom moved 21 smaller cases' barriers by 1.2 kJ/mol (1.4%) on average, and by at most 4. The forces leave out the grid's response. Adding it, on a finer grid, moved 34 structures' free energies by 0.3 kJ/mol on average (0.4% of a typical barrier), and by at most 3.", "separate_reactants": {"about": "The zero of every level is the cluster alone at 1 mol/L, and the etchant together with its waters at 1 mol/L, each in the continuum.", "cluster": {"centre": "Si2", "centre's_charge": 1.61, "centre's_neighbours": [{"atoms": "Si2–Ge5", "group": "GeH₃, which leaves", "length_ang": 2.386, "bond_order": 0.88, "charge": 0.12}, {"atoms": "Si2–O1", "group": "OH", "length_ang": 1.647, "bond_order": 0.74, "charge": -0.92, "hydrogen_bonds_accepted": 0, "angle_from_the_leaving_atom": 112}, {"atoms": "Si2–O3", "group": "OH", "length_ang": 1.647, "bond_order": 0.74, "charge": -0.92, "hydrogen_bonds_accepted": 0, "angle_from_the_leaving_atom": 112}, {"atoms": "Si2–O4", "group": "OH", "length_ang": 1.647, "bond_order": 0.74, "charge": -0.92, "hydrogen_bonds_accepted": 0, "angle_from_the_leaving_atom": 112}], "highest_filled_eV": -9.786, "lowest_empty_eV": 0.733}, "etchant_with_its_waters": {"molecules": "F⁻ + 3 H₂O", "highest_filled_eV": -11.043, "imaginary_modes_counted_as_real_per_cm": ["44i"]}}, "mechanism": "associative: the centre takes a new group, and the bond breaks afterwards", "lowest_path_found": [{"point": "the reactants' complex", "molecules": "GeSiH₆O₃ + F⁻ + 3 H₂O", "free_energy_at_25_C_kJ_per_mol": {"ωB97M-V": 14.9, "PBE0-D3(BJ)": 9.3, "r²SCAN-D4": 6.0, "LC-ωPBE-D3(BJ)": 17.9, "ωB97M-V in C-PCM": 4.2}, "energy_without_thermal_terms_by_ωB97M-V_kJ_per_mol": -59.8, "centre": "Si2", "centre's_charge": 1.55, "centre's_neighbours": [{"atoms": "Si2–Ge5", "group": "GeH₃, which leaves", "length_ang": 2.378, "bond_order": 0.91, "charge": 0.15}, {"atoms": "Si2–O1", "group": "OH", "length_ang": 1.645, "bond_order": 0.77, "charge": -0.95, "hydrogen_bonds_accepted": 0, "angle_from_the_leaving_atom": 108}, {"atoms": "Si2–O3", "group": "OH", "length_ang": 1.645, "bond_order": 0.77, "charge": -0.95, "hydrogen_bonds_accepted": 0, "angle_from_the_leaving_atom": 108}, {"atoms": "Si2–O4", "group": "OH", "length_ang": 1.645, "bond_order": 0.77, "charge": -0.95, "hydrogen_bonds_accepted": 0, "angle_from_the_leaving_atom": 108}]}, {"point": "saddle 1", "what": "Between the two ends of its descents, Si2–F6 forms.", "unstable_mode_per_cm": "111i", "that_mode_mostly_changes": ["Si2–F6"], "free_energy_at_25_C_kJ_per_mol": {"ωB97M-V": 33.0, "PBE0-D3(BJ)": 41.1, "r²SCAN-D4": 30.6, "LC-ωPBE-D3(BJ)": 44.7, "ωB97M-V in C-PCM": 31.2}, "energy_without_thermal_terms_by_ωB97M-V_kJ_per_mol": -44.5, "centre": "Si2", "centre's_charge": 1.58, "centre's_neighbours": [{"atoms": "Si2–Ge5", "group": "GeH₃, which leaves", "length_ang": 2.388, "bond_order": 0.85, "charge": 0.1}, {"atoms": "Si2–O1", "group": "OH", "length_ang": 1.704, "bond_order": 0.63, "charge": -0.95, "hydrogen_bonds_accepted": 0, "angle_from_the_leaving_atom": 101}, {"atoms": "Si2–O3", "group": "OH", "length_ang": 1.654, "bond_order": 0.75, "charge": -0.93, "hydrogen_bonds_accepted": 0, "angle_from_the_leaving_atom": 119}, {"atoms": "Si2–O4", "group": "OH", "length_ang": 1.673, "bond_order": 0.71, "charge": -0.92, "hydrogen_bonds_accepted": 0, "angle_from_the_leaving_atom": 117}, {"atoms": "Si2–F6", "group": "F", "length_ang": 2.139, "bond_order": 0.23, "charge": -0.65, "hydrogen_bonds_accepted": 2, "angle_from_the_leaving_atom": 80}]}, {"point": "intermediate 1", "what": "an adduct", "molecules": "GeSiH₆O₃F⁻ + 3 H₂O", "free_energy_at_25_C_kJ_per_mol": {"ωB97M-V": 25.9, "PBE0-D3(BJ)": 32.3, "r²SCAN-D4": 25.9, "LC-ωPBE-D3(BJ)": 34.5, "ωB97M-V in C-PCM": 20.8}, "energy_without_thermal_terms_by_ωB97M-V_kJ_per_mol": -52.3, "centre": "Si2", "centre's_charge": 1.61, "centre's_neighbours": [{"atoms": "Si2–Ge5", "group": "GeH₃, which leaves", "length_ang": 2.404, "bond_order": 0.83, "charge": 0.07}, {"atoms": "Si2–O1", "group": "OH", "length_ang": 1.688, "bond_order": 0.69, "charge": -0.93, "hydrogen_bonds_accepted": 0, "angle_from_the_leaving_atom": 121}, {"atoms": "Si2–O3", "group": "OH", "length_ang": 1.774, "bond_order": 0.53, "charge": -0.87, "hydrogen_bonds_accepted": 2, "angle_from_the_leaving_atom": 92}, {"atoms": "Si2–O4", "group": "OH", "length_ang": 1.688, "bond_order": 0.69, "charge": -0.93, "hydrogen_bonds_accepted": 0, "angle_from_the_leaving_atom": 121}, {"atoms": "Si2–F6", "group": "F", "length_ang": 1.778, "bond_order": 0.44, "charge": -0.67, "hydrogen_bonds_accepted": 0, "angle_from_the_leaving_atom": 86}]}, {"point": "saddle 2", "what": "Between the two ends of its descents, Si2–Ge5 breaks.", "unstable_mode_per_cm": "100i", "that_mode_mostly_changes": ["Si2–Ge5"], "free_energy_at_25_C_kJ_per_mol": {"ωB97M-V": 30.2, "PBE0-D3(BJ)": 34.5, "r²SCAN-D4": 27.3, "LC-ωPBE-D3(BJ)": 54.4, "ωB97M-V in C-PCM": 19.9}, "energy_without_thermal_terms_by_ωB97M-V_kJ_per_mol": -41.3, "centre": "Si2", "centre's_charge": 1.84, "centre's_neighbours": [{"atoms": "Si2–Ge5", "group": "GeH₃, which leaves", "length_ang": 2.936, "bond_order": 0.39, "charge": -0.26}, {"atoms": "Si2–O1", "group": "OH", "length_ang": 1.651, "bond_order": 0.73, "charge": -0.9, "hydrogen_bonds_accepted": 1, "angle_from_the_leaving_atom": 90}, {"atoms": "Si2–O3", "group": "OH", "length_ang": 1.662, "bond_order": 0.72, "charge": -0.91, "hydrogen_bonds_accepted": 0, "angle_from_the_leaving_atom": 85}, {"atoms": "Si2–O4", "group": "OH", "length_ang": 1.661, "bond_order": 0.73, "charge": -0.91, "hydrogen_bonds_accepted": 0, "angle_from_the_leaving_atom": 85}, {"atoms": "Si2–F6", "group": "F", "length_ang": 1.662, "bond_order": 0.53, "charge": -0.64, "hydrogen_bonds_accepted": 0, "angle_from_the_leaving_atom": 176}], "other_imaginary_modes_counted_as_real_per_cm": ["17i"]}, {"point": "intermediate 2", "what": "an intermediate with the bond broken and a new group on the centre", "molecules": "SiH₃O₃F + GeH₃⁻ + 3 H₂O", "free_energy_at_25_C_kJ_per_mol": {"ωB97M-V": -0.2, "PBE0-D3(BJ)": 1.7, "r²SCAN-D4": -7.7, "LC-ωPBE-D3(BJ)": 27.3, "ωB97M-V in C-PCM": -11.8}, "energy_without_thermal_terms_by_ωB97M-V_kJ_per_mol": -71.2, "centre": "Si2", "centre's_charge": 1.99, "centre's_neighbours": [{"atoms": "Si2–Ge5", "group": "GeH₃, which leaves", "length_ang": 4.243, "bond_order": 0, "charge": -0.38}, {"atoms": "Si2–O1", "group": "OH", "length_ang": 1.622, "bond_order": 0.78, "charge": -0.95, "hydrogen_bonds_accepted": 0, "angle_from_the_leaving_atom": 69}, {"atoms": "Si2–O3", "group": "OH", "length_ang": 1.626, "bond_order": 0.77, "charge": -0.94, "hydrogen_bonds_accepted": 0, "angle_from_the_leaving_atom": 117}, {"atoms": "Si2–O4", "group": "OH", "length_ang": 1.628, "bond_order": 0.77, "charge": -0.93, "hydrogen_bonds_accepted": 0, "angle_from_the_leaving_atom": 48}, {"atoms": "Si2–F6", "group": "F", "length_ang": 1.609, "bond_order": 0.62, "charge": -0.59, "hydrogen_bonds_accepted": 0, "angle_from_the_leaving_atom": 137}]}, {"point": "saddle 3", "what": "Between the two ends of its descents, H12 moves from O4 to Ge5.", "unstable_mode_per_cm": "1344i", "that_mode_mostly_changes": ["O4–H12", "Ge5–H12"], "free_energy_at_25_C_kJ_per_mol": {"ωB97M-V": 14.4, "PBE0-D3(BJ)": 13.8, "r²SCAN-D4": -2.9, "LC-ωPBE-D3(BJ)": 35.7, "ωB97M-V in C-PCM": 2.3}, "energy_without_thermal_terms_by_ωB97M-V_kJ_per_mol": -48.4, "centre": "Si2", "centre's_charge": 1.96, "centre's_neighbours": [{"atoms": "Si2–Ge5", "group": "GeH₃, which leaves", "length_ang": 4.102, "bond_order": 0, "charge": -0.11}, {"atoms": "Si2–O1", "group": "OH", "length_ang": 1.641, "bond_order": 0.74, "charge": -0.94, "hydrogen_bonds_accepted": 0, "angle_from_the_leaving_atom": 132}, {"atoms": "Si2–O3", "group": "OH", "length_ang": 1.637, "bond_order": 0.75, "charge": -0.95, "hydrogen_bonds_accepted": 0, "angle_from_the_leaving_atom": 72}, {"atoms": "Si2–O4", "group": "OH", "length_ang": 1.603, "bond_order": 0.87, "charge": -1.01, "hydrogen_bonds_accepted": 1, "angle_from_the_leaving_atom": 42}, {"atoms": "Si2–F6", "group": "F", "length_ang": 1.618, "bond_order": 0.6, "charge": -0.6, "hydrogen_bonds_accepted": 0, "angle_from_the_leaving_atom": 123}], "other_changing_bonds": [{"atoms": "O4–H12", "length_ang": 1.262, "bond_order": 0.36}, {"atoms": "Ge5–H12", "length_ang": 1.832, "bond_order": 0.56}]}, {"point": "the products' complex", "molecules": "SiH₂O₃F⁻ + GeH₄ + 3 H₂O", "free_energy_at_25_C_kJ_per_mol": {"ωB97M-V": -68.0, "PBE0-D3(BJ)": -55.4, "r²SCAN-D4": -70.1, "LC-ωPBE-D3(BJ)": -55.5, "ωB97M-V in C-PCM": -65.7}, "energy_without_thermal_terms_by_ωB97M-V_kJ_per_mol": -132.5, "centre": "Si2", "centre's_charge": 1.92, "centre's_neighbours": [{"atoms": "Si2–Ge5", "group": "GeH₄, which leaves", "length_ang": 4.179, "bond_order": 0, "charge": 0.38}, {"atoms": "Si2–O1", "group": "O", "length_ang": 1.575, "bond_order": 0.99, "charge": -1.09, "hydrogen_bonds_accepted": 2}, {"atoms": "Si2–O3", "group": "OH", "length_ang": 1.641, "bond_order": 0.74, "charge": -0.96, "hydrogen_bonds_accepted": 0}, {"atoms": "Si2–O4", "group": "OH", "length_ang": 1.657, "bond_order": 0.7, "charge": -0.93, "hydrogen_bonds_accepted": 0}, {"atoms": "Si2–F6", "group": "F", "length_ang": 1.632, "bond_order": 0.58, "charge": -0.61, "hydrogen_bonds_accepted": 0}]}], "barrier": {"at_25_C_kJ_per_mol": {"ωB97M-V": 33.0, "PBE0-D3(BJ)": 41.1, "r²SCAN-D4": 30.6, "LC-ωPBE-D3(BJ)": 54.4, "ωB97M-V in C-PCM": 31.2}, "range_over_the_methods_kJ_per_mol": 23.8, "that_range_as_percent_of_ωB97M-V's_barrier": 72, "by_ωB97M-V_it_runs": "from the separate reactants to saddle 1", "its_parts_by_ωB97M-V_kJ_per_mol": {"energy_in_a_vacuum": -127.5, "the_continuum": 83.0, "zero_point_energy": 16.5, "thermal_enthalpy": -5.0, "minus_T_times_entropy": 65.9}, "the_same_rise_by_the_structures'_B3LYP-D4_kJ_per_mol": 49.3}, "rates": [{"celsius": 25, "barrier_by_ωB97M-V_kJ_per_mol": 33.0, "log10_of_the_rate_per_second_with_1_mol_per_L_of_etchant": {"ωB97M-V": 7.0, "PBE0-D3(BJ)": 5.6, "r²SCAN-D4": 7.4, "LC-ωPBE-D3(BJ)": 3.3, "ωB97M-V in C-PCM": 7.3}, "log10_of_the_dilute_rate_constant_from_the_separate_reactants_by_ωB97M-V_L_per_mol_s": 7.0}, {"celsius": 80, "barrier_by_ωB97M-V_kJ_per_mol": 44.7, "log10_of_the_rate_per_second_with_1_mol_per_L_of_etchant": {"ωB97M-V": 6.3, "PBE0-D3(BJ)": 5.1, "r²SCAN-D4": 6.6, "LC-ωPBE-D3(BJ)": 3.1, "ωB97M-V in C-PCM": 6.5}}], "net_reaction": {"about": "That bond's reaction with the neutral reagent, between separate molecules in the continuum with no explicit water, each at 1 mol/L but for water, which is pure. Against eight measured equilibria, ωB97M-V's net reactions are 28 kJ/mol (109%) too favourable for the four in which HF replaces a borate's OH, and 6 (47%) off on average for the rest. Against the NBS tables (Wagman et al., J. Phys. Chem. Ref. Data 11, Suppl. 2, 1982), ωB97M-V in SMD hydrates a lone HF 14 kJ/mol (43%) too weakly, and a water 4 kJ/mol (16%) too strongly, which by itself makes the side with HF too high.", "smiles": "F + O[Si](O)(O)[GeH3] >> O[Si](O)(O)F + [GeH4]", "free_energy_at_25_C_kJ_per_mol": {"ωB97M-V": -145.7, "PBE0-D3(BJ)": -129.1, "r²SCAN-D4": -145.1, "LC-ωPBE-D3(BJ)": -136.2, "CCSD(T)": -143.8, "ωB97M-V in C-PCM": -147.5}, "energy_without_thermal_terms_by_ωB97M-V_kJ_per_mol": -137.9}, "starts_in_the_search": 9088, "series": ["Si–GeH₃, with OH or GeH₃ on the centre, in which what changes is the number of GeH₃ groups on the centre", "Si–GeH₃, with H or OH on the centre, in which what changes is the number of OH groups on the centre", "Si–GeH₃, with OH or F on the centre, in which what changes is the number of F groups on the centre", "M(OH)₃–M′H₃, in which what changes is the elements M and M′", "Si(OH)₃–GeH₃ with each etchant"], "structures_ang": {"the separate cluster": ["O -0.523 -1.989 -0.038", "Si 0.410 -0.636 0.072", "O 1.190 -0.722 1.519", "O 1.567 -0.769 -1.092", "Ge -0.868 1.366 -0.151", "H -1.134 -2.079 -0.785", "H 0.675 -0.618 2.335", "H 2.160 -0.019 -1.254", "H -1.792 1.560 1.068", "H -1.745 1.314 -1.419", "H 0.060 2.593 -0.255"], "the reactants' complex": ["O 1.719 0.195 0.206", "Si 0.429 0.347 1.216", "O -0.323 -1.102 1.425", "O -0.627 1.476 0.653", "Ge 1.236 1.078 3.329", "F -1.019 -0.964 -2.587", "O -1.150 1.529 -1.972", "O 1.427 -1.404 -1.925", "O -2.090 -1.873 -0.431", "H 1.635 -0.397 -0.595", "H -1.001 -1.390 0.750", "H -0.809 1.517 -0.329", "H 0.079 1.373 4.309", "H 2.139 0.013 3.990", "H 2.070 2.372 3.200", "H -1.091 0.571 -2.262", "H -0.449 1.988 -2.460", "H 1.992 -1.142 -2.667", "H 0.486 -1.246 -2.237", "H -1.716 -1.526 -1.295", "H -2.937 -1.416 -0.317"], "saddle 1": ["O 0.023 2.352 -2.122", "Si -0.316 1.140 -0.974", "O 1.155 1.275 -0.230", "O -1.645 1.875 -0.272", "Ge -0.723 -0.747 -2.381", "F -0.752 -0.348 0.501", "O 0.844 -2.429 0.751", "O 2.159 -0.250 1.959", "O -0.394 0.347 3.027", "H -0.691 2.522 -2.753", "H 1.386 0.682 0.516", "H -2.053 1.317 0.408", "H 0.359 -1.841 -2.204", "H -0.730 -0.399 -3.894", "H -2.080 -1.434 -2.094", "H 0.189 -1.701 0.600", "H 1.154 -2.661 -0.137", "H 1.890 -1.117 1.583", "H 1.396 -0.006 2.527", "H -0.552 1.300 3.101", "H -0.620 0.123 2.088"], "intermediate 1": ["O -1.668 -1.895 1.198", "Si -1.035 -0.337 1.350", "O 0.481 -0.839 0.578", "O -0.225 0.028 2.786", "Ge -1.410 1.340 -0.330", "F -2.564 0.215 2.071", "O 2.579 0.148 -2.540", "O 2.420 1.025 0.143", "O 0.413 -1.600 -2.040", "H -2.563 -1.970 1.561", "H 0.931 -1.564 1.043", "H -0.820 0.355 3.477", "H -0.351 1.469 -1.453", "H -2.764 1.124 -1.058", "H -1.522 2.755 0.299", "H 2.604 0.536 -1.638", "H 1.824 -0.479 -2.486", "H 1.992 1.893 0.191", "H 1.695 0.377 0.341", "H 0.388 -1.339 -1.082", "H -0.406 -1.240 -2.411"], "saddle 2": ["O -1.084 0.333 0.522", "Si -1.735 -0.468 -0.766", "O -1.171 -0.125 -2.291", "O -2.708 -1.788 -0.499", "Ge 0.462 -2.414 -0.681", "F -3.024 0.572 -0.912", "O 1.200 -0.108 1.919", "O -0.336 2.974 0.250", "O 2.191 2.339 1.122", "H -0.255 0.029 0.972", "H -0.378 -0.619 -2.544", "H -2.232 -2.619 -0.358", "H 0.115 -3.895 -0.230", "H 1.777 -2.231 0.190", "H 1.173 -2.767 -2.054", "H 1.668 -0.806 1.429", "H 1.652 0.736 1.670", "H -0.374 3.200 -0.692", "H -0.689 2.054 0.305", "H 1.316 2.670 0.796", "H 2.431 2.932 1.851"], "intermediate 2": ["O -0.802 -1.434 1.740", "Si -1.975 -0.645 0.943", "O -2.313 -1.286 -0.513", "O -1.743 0.965 0.890", "Ge 1.512 1.756 1.229", "F -3.321 -0.859 1.798", "O 1.392 -1.791 0.248", "O 0.211 1.534 -1.962", "O -0.080 -1.153 -2.024", "H 0.047 -1.614 1.242", "H -1.569 -1.297 -1.170", "H -0.802 1.296 0.899", "H 2.623 0.626 0.978", "H 1.521 1.604 2.815", "H 2.539 2.973 1.179", "H -0.654 1.964 -2.059", "H 1.909 -0.986 0.441", "H 0.442 1.665 -1.010", "H 0.997 -1.624 -0.640", "H 0.043 -0.170 -2.111", "H 0.020 -1.524 -2.913"], "saddle 3": ["O -0.537 2.042 -1.766", "Si -0.544 0.416 -1.987", "O -1.905 -0.273 -1.391", "O 0.802 -0.291 -1.480", "Ge 0.563 -2.703 0.436", "F -0.715 0.264 -3.589", "O -1.832 0.090 1.310", "O -0.140 2.272 0.960", "O 2.207 1.021 0.444", "H -0.419 2.322 -0.828", "H -1.983 -0.215 -0.403", "H 0.703 -1.316 -0.752", "H 1.857 -3.333 1.078", "H -0.233 -2.349 1.757", "H -0.202 -4.015 0.018", "H 0.780 1.899 0.936", "H -1.245 0.882 1.330", "H -0.102 3.068 1.511", "H -1.273 -0.642 1.624", "H 1.764 0.524 -0.294", "H 2.456 0.338 1.085"], "the products' complex": ["O 1.441 -0.518 0.278", "Si 1.274 -0.987 -1.217", "O 0.831 0.181 -2.281", "O 0.311 -2.319 -1.426", "Ge -2.389 -0.118 0.595", "F 2.662 -1.562 -1.854", "O 1.219 1.939 1.099", "O 0.006 2.559 -1.243", "O 0.654 -2.045 2.293", "H -1.986 -1.603 0.667", "H 0.519 1.050 -1.919", "H -0.533 -2.315 -0.950", "H -2.069 0.423 -0.808", "H -1.611 0.680 1.652", "H -3.901 0.005 0.860", "H 2.110 2.310 1.171", "H 1.348 0.981 0.796", "H 0.422 2.444 -0.348", "H -0.947 2.468 -1.084", "H -0.309 -2.095 2.199", "H 0.947 -1.478 1.519"]}, "run_times": ["search by a learned potential (OrbMol-v2) plus a model of solvation, 3 runs (10 to 21 atoms): 26 to 1,359 s each on 16 vCPUs (AMD EPYC, Intel Xeon).", "convergence of saddles, with the descents to their ends, by B3LYP-D4 in C-PCM water, in PySCF, 3 runs (21 atoms): 494 to 583 s each on 8 vCPUs (AMD EPYC).", "relaxation of the lowest candidates by B3LYP-D4 in C-PCM water, in PySCF, 4 runs (21 atoms): 269 to 363 s each on 8 vCPUs (AMD EPYC, Intel Xeon).", "vibrations by B3LYP-D4 in C-PCM water, in PySCF, 7 runs (21 atoms): 422 to 1,045 s each on 16 vCPUs (AMD EPYC, Intel Xeon).", "relaxation of the lowest candidates by B3LYP-D4 in C-PCM water, in PySCF, 5 runs (2 to 11 atoms): 12 to 149 s each on 4 vCPUs (AMD EPYC, Intel Xeon).", "vibrations by B3LYP-D4 in C-PCM water, in PySCF, 5 runs (2 to 11 atoms): 7 to 237 s each on 4 vCPUs (AMD EPYC, Intel Xeon).", "search by a learned potential (OrbMol-v2) plus a model of solvation, 3 runs (2 to 8 atoms): 11 to 142 s each on 4 vCPUs (AMD EPYC).", "def2-TZVPD single points in PySCF, in four functionals in SMD water, and in ωB97M-V also in C-PCM and a vacuum, 12 runs (2 to 21 atoms): 11 to 574 s each on 4 vCPUs (AMD EPYC, Intel Xeon)."]}